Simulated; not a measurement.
{"formula": "Sc3CuSe", "space_group": "Cmcm", "property": "magnetic ground state among collinear orders", "method": {"name": "r²SCAN", "program": "dft", "known_error": "On metals with no moment on V to Ni or in an f shell in our tests, it told rightly whether a magnet has a net moment or is an antiferromagnet in 4 of 7, gave moments to 7 of 18 that have no magnetic order, and made weak magnets' moments several times too large. Its competing phases and elements may have used any of our builds. Put on one zero, their energies agreed within 0.13 meV per atom in nine of ten, but about one magnetic run in fifty ended in another state."}, "notes": ["The moments are spins alone, and a site's is that within a sphere whose radius is about 0.4 of its atom's shortest bond.", "A label such as Sc1 counts that element's sites, in the structure's order."], "caution": "Some of these results are doubtful; see the notes after them.", "structure": {"cell": {"a": 3.624, "b": 11.936, "c": 9.633}, "sites": [["Sc", "4c", 0, 0.085, 0.25], ["Sc", "8f", 0, 0.3481, 0.0783], ["Cu", "4c", 0, 0.748, 0.25], ["Se", "4a", 0, 0, 0]], "relaxed_in": "r²SCAN", "starting_structure": "a calculated one from the Open Quantum Materials Database"}, "values": {"magnetic_order": "antiferromagnetic", "kind_of_order_is_decided_in_this_method": true, "net_moment_μB_per_formula_unit": 0.0, "site_moments_μB": {"Sc1": [0.08, -0.08], "Sc2": [0.08, -0.08]}, "list_of_orders": [{"order": "the ground state's order", "energy_meV_per_magnetic_atom": -4.8}, {"order": "parallel spins", "energy_meV_per_magnetic_atom": 0}, {"order": "no moments", "energy_meV_per_magnetic_atom": 2.8}]}, "ground_state": {"method": "r²SCAN", "program": "dft", "energy_above_hull_meV_per_atom": 87}, "notes_on_the_results": {"notes": ["By their coarse meshes of k-points, the list's energies can be several meV off.", "Spins are opposed in 2/3 of the Sc2–Sc2 pairs at 3.32 Å and in none of the Sc1–Sc2 pairs at 3.55 Å. The spins form (001) layers 1.7 Å apart, three up and three down. The pairs that Se bridges at over 140° are Sc–Se–Sc at 5.23 Å (180°) and 5.34 Å (180°), all opposed. Only some starts reach its moments, and DFT often gives such a metal moments that the real one lacks, so this one's may not be real.", "This is the lowest state found from eight collinear starts. The list's distances and energies, per Sc, are from rougher runs with fewer k-points, on the structure relaxed from parallel spins. With the two compared states relaxed and with the full k-points, this state lies 5.4 meV per Sc below parallel spins."]}}